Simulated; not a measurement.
{"formula": "Na6CaO4", "space_group": "P6_3mc", "property": "refractive index and optical absorption", "method": {"name": "r²SCAN by independent particles, moved to HSE06's gap, without excitons, local fields, phonons or spin–orbit coupling", "program": "dft", "known_error": "In our tests on 54 crystals with direct gaps over 1.2 eV, it missed the refractive index measured below the gap by 3% on average, while Abbe numbers were about a quarter too high, and absorption near the edge was often only half the measured."}, "notes": ["The onsets share the error of HSE06's gap. In our tests on 150 semiconductors to which it gave 1 to 4 eV, HSE06 missed the measured gap by 0.3 eV on average, and was up to about 1 eV too narrow in ionic ones.", "The remaining notes are on the crystal's structure and ground state.", "The gap in r²SCAN is typically 20 to 30% too narrow, by our tests."], "values": {"refractive_index_at_long_wavelengths": 1.66, "electronic_permittivity": 2.77, "refractive_index_at_589_nm": 1.71, "refractive_index_at_589_nm_by_polarisation": {"across c": 1.71, "along c": 1.7}, "birefringence_at_long_wavelengths": 0.016, "birefringence_at_589_nm": 0.018, "abbe_number": 20, "onset_of_direct_absorption_at_1_per_μm_eV": 3.77, "onset_above_band_gap_eV": 0.16, "onset_of_direct_absorption_at_10_per_μm_eV": 4.22, "direct_absorption_at_589_nm_per_μm": 0, "efficiency_of_an_ideal_solar_cell_0.5_μm_thick_by_direct_absorption_percent": 0.3}, "structure": {"cell": {"a": 7.869, "c": 5.957}, "sites": [["Na", "6c", 0.1344, 0.8656, 0], ["Na", "6c", 0.4601, 0.5399, 0.3307], ["Ca", "2b", "1/3", "2/3", 0.7296], ["O", "2b", "1/3", "2/3", 0.0911], ["O", "6c", 0.1816, 0.8184, 0.6064]], "relaxed_in": "r²SCAN", "starting_structure": "a guess, made by putting other elements into a known structure and scaling its cell"}, "ground_state": {"method": "r²SCAN", "program": "dft", "energy_above_hull_meV_per_atom": 103, "magnetic_order": "none"}, "notes_on_the_results": {"notes": ["Every transition is moved up by 0.81 eV, which makes the least direct gap 3.64 eV, as in HSE06. The band gap in HSE06 is 3.61 eV, and without phonons nothing is absorbed between the two.", "The transition across r²SCAN's least direct gap, at Γ, is forbidden or nearly so: its Kane energy 2|p|²/m is under 0.01 eV. The first transition at that point whose mean Kane energy is 1 eV or more lies 0.10 eV higher.", "Some polarisation reaches 1 per μm at 3.74 eV, and at 3.86 eV all of them do, a spread of 0.12 eV. By axis, it is first reached at 3.86 eV across c and 3.74 eV along c.", "Up to 11 eV, the mean ε₂, smoothed by 0.1 eV, has peaks of 1.4 at 4.9 eV, 3.1 at 7.6 eV and 5.0 at 9.0 eV.", "The remaining notes are on the crystal's structure and ground state.", "Another structure of this formula, one built by analogy in space group P4_2/nmc, lies 77 meV per atom below the crystal."]}, "run_times": {"this_property": ["HSE06 single point with band energies (22 atoms, 36 k-points, bands at 3 k-points): 74 s on 16 vCPUs (Intel Xeon).", "r²SCAN single point with independent-particle optics (22 atoms, 80 k-points, 166 bands, k·p interpolation between the k-points): 82 s on 4 vCPUs (Intel Xeon).", "r²SCAN single point with independent-particle optics (22 atoms, 80 k-points, 1 k-point for the optics, 46 empty bands): 33 s on 4 vCPUs (Intel Xeon).", "Together these used 27 vCPU-minutes."]}}